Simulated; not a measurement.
{"formula": "DyMoO4Cl", "space_group": "C2/m", "property": "lattice thermal conductivity", "of": {"temperature_K": 600}, "method": {"name": "the phonons' Boltzmann equation with three-phonon, four-phonon and isotope scattering, and wave-like tunnelling between branches, on forces from r²SCAN", "program": "Our DFT code, phono3py 4.13 and FourPhonon 1.3, with our own scripts for the force constants", "known_error": "In our tests near 300 K, some in PBEsol, crystals that were too anharmonic for this method or had imaginary modes came out at 0.3 to 4 times the measured value."}, "notes": ["The crystal is taken as perfectly ordered, and any mixing of its elements on one kind of site, as in a solid solution, would usually lower the conductivity, and greatly if their masses differ widely.", "Wavevectors q are in the reciprocal axes of the conventional cell.", "Our tests of these vibrations against measurement had no crystal with a partly filled 4f shell in the core.", "The remaining notes are on the crystal's structure and ground state.", "Dy is calculated as trivalent, with its 4f electrons held in the core, so their moment and levels are left out. Its PAW file is pslibrary's, regenerated with an added f projector that was set by agreement with VASP.", "The gap in r²SCAN is usually too narrow, but the 4f levels that are left out, above all Pr's and Tb's, can really lie inside a wide gap, and make the real one narrower still."], "caution": "Some of these results are doubtful; see the notes after them.", "structure": {"cell": {"a": 10.223, "b": 7.224, "c": 6.82, "beta": 107.25}, "sites": [["Dy", "4i", 0.2229, 0, 0.1105], ["Mo", "4i", 0.3625, 0, 0.7315], ["O", "4i", 0.2953, 0, 0.4654], ["O", "4i", 0.4584, 0, 0.2007], ["O", "8j", 0.1997, 0.3106, 0.1529], ["Cl", "4i", 0.0092, 0, 0.7636]], "relaxed_in": "r²SCAN", "starting_structure": "a calculated one from the Materials Project"}, "values": {"conductivity_W_per_m_K": null}, "ground_state": {"method": "r²SCAN", "program": "our DFT code", "energy_above_hull_meV_per_atom": 0, "magnetic_order_without_4f_moments": "none"}, "notes_on_the_results": {"notes": ["The conductivity isn't settled, since at 600 K the calculated widths of its phonons are on average 9.9% of their frequencies, and we trust this perturbation theory only up to 8%. Without four-phonon scattering, whose calculated rates are unsure once they are so high, the mean width would be 6.0%. The fitted force constants give no imaginary phonon.", "The solution itself came to 1.19 W/(m K), as a mean over directions. That and the figures below may be far off, and count as no values. In our tests, crystals that were too anharmonic mostly came out at 0.4 to 0.9 times their measured conductivities, but CuI at 4 times. The force constants were fitted to the forces in 100 randomly displaced supercells, with Born charges found by perturbation theory in our DFT code with r²SCAN.", "By direction, the solution came to 1.17 W/(m K) along a, 1.01 along b and 1.33 along c, and its principal values are 1.01, 1.14 and 1.43. The lowest lies along b.", "The heat capacity is 2.23 MJ/(m³ K). In displacements as large as classical thermal motion's, the cubic forces are 20% of the harmonic ones. The strongest bonds set that figure, which says little of a loosely held atom. Over all the modes, most of which carry little heat, the phonons' widths are on average 9.9% of their frequencies, and would be 6.0% without four-phonon scattering. Four-phonon collisions make 32% of the scattering of those that carry the heat.", "Half of the heat is carried by phonons below 48 cm⁻¹, and nine tenths below 320, in a spectrum that reaches 998 and whose widest gap runs from 428 to 770. Half is carried by free paths of over 5.2 nm, in modes that hold 1.1% of the heat capacity. Half is carried by phonons that are faster than 2.6 km/s, and half by those that live longer than 1.8 ps. These medians follow whichever modes still carry the heat, so more scattering can raise them.", "By frequency, in steps of 100 cm⁻¹ from zero, the shares of the heat are 75, 10, 4, 3, 0, 0, 0, 1 and 4%, with 2% above 900. By branch, counted from the lowest at each wavevector, the first 6 carry 21, 34, 13, 3, 3 and 1%, and the other 36 together 25%.", "These are the 8 modes with the largest shares of the heat on this mesh of 630 wavevectors, each with its number of equivalent wavevectors, its frequency, speed and lifetime, and their joint share: branch 2 at q = (0, 0, 1/9), ×2, 15 cm⁻¹, 2.9 km/s, 23 ps, 2.3%; branch 2 at q = (0, 1/7, 1/9), ×4, 28 cm⁻¹, 3.8 km/s, 6.4 ps, 2.1%; branch 2 at q = (1/5, 0, 0), ×2, 18 cm⁻¹, 2.6 km/s, 22 ps, 2.1%; branch 3 at q = (1/5, 0, 0), ×2, 39 cm⁻¹, 5.5 km/s, 4.0 ps, 1.7%; branch 2 at q = (1/5, 1/7, −1/9), ×4, 33 cm⁻¹, 3.3 km/s, 6.7 ps, 1.7%; branch 2 at q = (1/5, 1/7, 0), ×4, 33 cm⁻¹, 3.4 km/s, 6.0 ps, 1.6%; branch 3 at q = (0, 0, 1/9), ×2, 29 cm⁻¹, 5.0 km/s, 5.5 ps, 1.6%; branch 3 at q = (0, 1/7, 1/9), ×4, 40 cm⁻¹, 4.7 km/s, 3.0 ps, 1.6%. The modes nearest Γ also stand for the longer waves that the mesh misses, so their shares, and those of the lowest frequencies, depend on the mesh. The four-phonon rates are sampled at random, so the lifetime and share of a mode that is scattered mostly that way can be far off.", "It would be 38% higher without four-phonon scattering, the same with one isotope of each element, and the same by relaxation times, which treat every collision as resisting the flow. Tunnelling between modes gives 39% of it, or 0.46 W/(m K), which is left out of the shares of the heat above. Our own correction for the longest sound waves, which phono3py's mesh samples poorly, gives 6% of the conductivity. In grains of 100 nm, whose walls scatter every phonon, it is 1.12 W/(m K), or 94% as much. That includes 0.46 W/(m K) of tunnelling, which was calculated again with the walls' scattering added to the modes' widths. Of the heat in those grains, tunnelling aside, half is carried below 51 cm⁻¹ and nine tenths below 343, and the lowest three branches carry 65%. With tunnelling, the conductivity within such a grain is 1.10 W/(m K) along a, 0.95 along b and 1.26 along c. Tunnelling isn't calculated again for the mean values without four-phonon scattering and with one isotope of each element, but is held at 0.46 W/(m K).", "By the fitted force constants, the lowest optical mode at Γ is 54 cm⁻¹, moving the atoms mostly along b, with 80% of its kinetic energy on Cl and 10% on Dy; and the lowest mode of the waves that double the cell, at q = (0, 0, 1/2), is 33 cm⁻¹, moving the atoms mostly along b, with 44% of its kinetic energy on Dy, 24% on Cl, 18% on Mo and 15% on O. Under 40 cm⁻¹ the fit can be off by tens of cm⁻¹, and can hide a weak instability. A mode can be low because its atoms are heavy, so these shares needn't show which atom is held most loosely.", "At 600 K its phonons are strongly damped. Heat then also shifts their frequencies, which is left out, and can change the value by a third or more. The 4f levels of Dy, which scatter phonons and hold heat in a real crystal, are left out.", "A separate calculation of its harmonic spectrum, by frozen waves, found no imaginary mode at its own wavevectors."]}, "run_times": {"this_property": ["Drawing of randomly displaced supercells: 2 s on 4 vCPUs (AMD EPYC).", "Our DFT code, r²SCAN single point, 56 runs: from 7 s (70 atoms, 4 k-points) to 18 s (70 atoms, 9 k-points) on 16 vCPUs (AMD EPYC), summing to 10 min.", "Our DFT code, r²SCAN single point, 48 runs: from 15 s (42 atoms, 4 k-points) to 31 s (42 atoms, 2×2×2 k-mesh) on 4 vCPUs (AMD EPYC), summing to 18 min.", "Our DFT code, r²SCAN DFPT permittivity and Born charges with their ground state (14 atoms, 48 k-points): 77 s on 16 vCPUs (AMD EPYC).", "phono3py and FourPhonon, phonon Boltzmann transport with three-phonon scattering and randomly sampled four-phonon processes, after a fit of force constants to given forces (14 atoms, 630 three-phonon q-points): 11 min on 16 vCPUs (AMD EPYC).", "Together these used 7.2 vCPU-hours."]}}